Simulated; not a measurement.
{"formula": "Na2Ba(SeO3)2", "space_group": "P-1", "property": "relaxed structure and formation energy", "method": {"name": "r²SCAN", "program": "dft", "known_error": "On oxides and halides in our tests, it missed measured formation enthalpies by 0.07 eV per atom and volumes by 1% on average. Its competing phases and elements may have used any of our builds. Put on one zero, their energies agreed within 0.13 meV per atom in nine of ten, but about one magnetic run in fifty ended in another state."}, "notes": ["A learned potential took the relaxation's first steps, and DFT finished it. No distortion of lower symmetry was looked for, except any that an order of spins or orbitals brings, so the crystal may be unstable against one.", "The hull is built from a list of measured and predicted phases of these elements, in the same method. Most of those were relaxed by a learned potential and then loosely by DFT, which in a few left the potential's cell as it was.", "A label such as O1 counts that element's sites, in the structure's order.", "The formation energy is relative to bcc Na, bcc Ba, trigonal Se and O₂ molecules.", "Our list of phases has no other structure of this formula, so none was compared.", "The gap in r²SCAN is typically 20 to 30% too narrow, by our tests."], "values": {"formation_energy_eV_per_atom": -1.732, "energy_above_hull_meV_per_atom": 65, "cohesive_energy_eV_per_atom": 4.12, "band_gap_eV": 4.76, "gap_is_direct": false, "least_direct_gap_eV": 4.85, "density_g_per_cm3": 3.9, "volume_Å3_per_atom": 16.94, "magnetic_order": "none", "dimensions_of_bonding": 3, "is_polar": false, "nearest_neighbours_Å": {"Se–O": 1.7, "Na–O": 2.3, "Ba–O": 2.69}, "neighbours": {"Na": "5 O at 2.30 to 2.68 Å", "Ba": "8 O (6 at 2.69 to 2.78 and 2 at 3.20 Å) [distorted BaO₈ hexagonal bipyramid]", "Se": "3 O (2 at 1.70 and 1 at 1.71 Å) [SeO₃ trigonal pyramid]", "O1": "1 Se at 1.71 Å, 2 Na at 2.45 and 2.68 Å and 1 Ba at 2.69 Å", "O2": "1 Se at 1.70 Å, 2 Na at 2.30 and 2.40 Å and 1 Ba at 3.20 Å", "O3": "1 Se at 1.70 Å, 1 Na at 2.31 Å and 2 Ba at 2.73 and 2.78 Å"}, "shortest_distances_of_other_pairs_Å": {"Na–Na": 3.15, "Na–Ba": 3.65}, "lowest_mixture_of_other_formulas": [{"formula": "Na2SeO3", "space_group": "P2_1/c", "share_of_atoms": 0.545, "formation_energy_eV_per_atom": -1.573, "structure_is_from": "the Materials Project"}, {"formula": "BaSeO3", "space_group": "P2_1/m", "share_of_atoms": 0.455, "formation_energy_eV_per_atom": -2.066, "structure_is_from": "the Materials Project"}], "energy_above_that_mixture_meV_per_atom": 65}, "structure": {"cell": {"a": 4.728, "b": 5.805, "c": 7.69, "alpha": 79.73, "beta": 73.66, "gamma": 67.41}, "sites": [["Na", "2i", 0.4918, 0.6865, 0.3239], ["Ba", "1a", 0, 0, 0], ["Se", "2i", 0.161, 0.2911, 0.3379], ["O", "2i", 0.1169, 0.5772, 0.221], ["O", "2i", 0.1995, 0.7271, 0.6342], ["O", "2i", 0.3847, 0.0839, 0.1774]], "relaxed_in": "r²SCAN", "before_relaxation": {"source": "a calculated one from the Alexandria database", "space_group": "P-1", "cell": {"a": 4.82, "b": 5.928, "c": 7.841, "alpha": 78.49, "beta": 72.56, "gamma": 67.03}, "sites": [["Na", "2i", 0.485, 0.6868, 0.3206], ["Ba", "1a", 0, 0, 0], ["Se", "2i", 0.155, 0.2914, 0.3356], ["O", "2i", 0.1094, 0.5818, 0.2218], ["O", "2i", 0.2068, 0.7251, 0.633], ["O", "2i", 0.3784, 0.0886, 0.1729]]}}, "notes_on_the_results": {"notes": ["Through its 5 O, Na shares edges with 1 Na, 2 Ba and 1 Se, and corners with 2 Na (Na–O–Na 134°), 2 Ba and 3 Se. Through its 8 O, Ba shares edges with 4 Na, 2 Ba and 2 Se, and corners with 4 Na and 4 Se. Through its 3 O, Se shares edges with 1 Na and 1 Ba, and corners with 3 Na and 2 Ba.", "No moments survive from a start with parallel spins.", "The band gap is indirect, from a point near k = (0.44, 0.12, 0.66) to the zone-boundary point k = (0.5, 0.5, 0). The least direct gap lies at a point near k = (0.53, 0.41, 0.28). Here k is in the reciprocal axes of the conventional cell."]}, "run_times": {"relaxation_and_ground_state": ["The learned potential PET-MAD, first guess at the structure, which DFT may not use (11 atoms): 13 s on 4 vCPUs (Intel Xeon).", "r²SCAN single point (11 atoms, 60 k-points, spin-polarised): 12 s on 4 vCPUs (Intel Xeon).", "r²SCAN single point (11 atoms, 224 k-points): 8 s on 16 vCPUs (Intel Xeon).", "r²SCAN relaxation (11 atoms, 60 k-points, 7 steps): 9 s on 16 vCPUs (Intel Xeon).", "r²SCAN single point with band energies (11 atoms, 60 k-points, bands at 216 k-points): 9 s on 16 vCPUs (Intel Xeon).", "r²SCAN single point with band energies, 2 runs (11 atoms, 60 k-points): 20 s (bands at 45 k-points) and 23 s (bands at 61 k-points) on 4 vCPUs (Intel Xeon).", "Together these used 11 vCPU-minutes."]}}